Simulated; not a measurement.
{"formula": "Zr2FePtSb2", "space_group": "I-42d", "property": "piezoelectric response", "method": {"name": "r²SCAN, from the Berry phases and stresses of strained cells, the Born charges and the vibrations at Γ, at 0 K", "program": "dft", "known_error": "In our tests of r²SCAN on three crystals like wurtzite, d₃₃ was 2 to 20% from the measured one, and a soft crystal's coefficients, or those whose electrons' and atoms' parts largely cancel, can be much further off."}, "notes": ["The coefficients are the independent ones of one domain, in Voigt's notation, with x along a and y in the plane of a and b. e is for a held strain, and d for a free crystal. Both change sign in the inverted crystal.", "The values leave out spin–orbit coupling.", "The remaining notes are on the crystal's structure and ground state.", "The gap in r²SCAN is typically 20 to 30% too narrow, by our tests."], "values": {"largest_longitudinal_e_C_per_m2": 0.57, "largest_longitudinal_d_pC_per_N": 4.2, "largest_shear_d_pC_per_N": 11.0, "size_of_hydrostatic_d_pC_per_N": 0.0, "largest_longitudinal_g_mV_m_per_N": 16.7, "largest_thickness_coupling_k2_percent": 0.5, "largest_shear_thickness_coupling_k2_percent": 1.8, "largest_clamped_film_e31f_C_per_m2": 0.8, "largest_harvesting_figure_GPa": 2.5, "e_C_per_m2": {"e14": 0.38, "e36": 0.72}, "d_pC_per_N": {"d14": 5.5, "d36": 11.0}, "elastic_constants_GPa": {"C11": 249, "C12": 99.0, "C13": 91.8, "C33": 255, "C44": 70.3, "C66": 65.7}}, "structure": {"cell": {"a": 6.256, "c": 12.384}, "sites": [["Zr", "8d", 0.2398, 0.25, 0.125], ["Fe", "4a", 0, 0, 0], ["Pt", "4b", 0, 0, 0.5], ["Sb", "8d", 0.7682, 0.25, 0.125]], "relaxed_in": "r²SCAN", "starting_structure": "a calculated one from the Open Quantum Materials Database"}, "ground_state": {"method": "r²SCAN", "program": "dft", "energy_above_hull_meV_per_atom": 0, "magnetic_order": "none"}, "notes_on_the_results": {"notes": ["The longitudinal e is largest in size along (x, y, z) = (0.58, 0.58, 0.58), at +0.57 C/m². Of that, +0.17 comes from the electrons with the atoms held, and +0.40 from the atoms' shifts.", "A plate's most nearly longitudinal thickness vibration has a coupling k² of up to 0.5%, with the plate's normal along (x, y, z) = (0.58, 0.58, 0.57). Along it, the static permittivity with the cell held is 28.1, and the stiffness against stretching is 238 GPa. A shear thickness vibration's k² is up to 1.8%, with the normal along (x, y, z) = (0.72, 0.00, 0.70). Its motion is along (x, y, z) = (0.00, 1.00, 0.00), with an e of 0.55 C/m² in size and a stiffness at zero field of 67.9 GPa. The static permittivity along that normal is 28.3.", "In a film that its substrate holds in the plane, the transverse coefficient e₃₁,f, which is the charge on its faces for a stretch in the plane, is up to 0.80 C/m² in size, with the film's normal along (x, y, z) = (0.38, 0.38, 0.84). With that normal, e₃₁,f is −0.80 C/m² for a stretch along (x, y, z) = (0.71, −0.71, 0.00), against +0.08 for one across that. Of the −0.80, −0.23 comes from the electrons with the atoms held, and −0.57 from the atoms' shifts, to which the vibration at 213 cm⁻¹ (43% Fe, 29% Sb and 27% Zr, by kinetic energy) gives −0.29. The harvesting figure e₃₁,f²/ε is up to 2.5 GPa, with the normal along (x, y, z) = (0.39, 0.39, 0.83), where the film's relative permittivity is 28.9.", "In size, the largest longitudinal d is 4.2 pC/N, along (x, y, z) = (0.58, 0.58, 0.58). The largest voltage coefficient g of a plate with electrodes on its faces, which is d over the free crystal's permittivity, both along its normal, is 16.7 mV m/N, along (x, y, z) = (0.58, 0.58, 0.57). The largest shear coefficient of any cut is 11.0 pC/N in size, with the field along c, and the shear in the plane normal to the field. The crystal isn't polar, so an equal pressure on all sides gives no polarisation."]}, "run_times": {"this_property": ["r²SCAN DFPT Γ-point phonons, permittivity and Born charges with their ground state (12 atoms, 5×5×5 k-mesh, further k-points of its own for the field's response): 67 s on 16 vCPUs (AMD EPYC).", "r²SCAN single point with Berry-phase polarisation, 3 runs (12 atoms, 6×6×6 k-mesh): 29 to 42 s each on 4 vCPUs (AMD EPYC), summing to 1.9 min.", "r²SCAN single point with Berry-phase polarisation, 2 runs (12 atoms, 6×6×6 k-mesh): 20 to 21 s each on 16 vCPUs (AMD EPYC).", "Together these used 36 vCPU-minutes."]}}